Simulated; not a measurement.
{"title": "On β-ZrF₄(100) with one added ZrF₄ unit, one Zr atom takes 1 TMEDA", "sort": "ligand addition", "process": "A model of a step in thermal atomic layer etching. Materials and reagents are varied systematically, so this pair needn't be a known or workable etch.", "surface": "β-ZrF₄(100) with one added ZrF₄ unit. The reacting atom is the added Zr. As prepared it has 6 F as neighbours, of which 2 F are terminal. But the starting surface here is a rebuilt form that a search found, 0.06 eV below the prepared one in r²SCAN+rVV10, in which the Zr atom has 6 F as neighbours.", "notation": "Each energy is that of its equation's right side less the left, so it's negative where energy is released. What isn't in square brackets is a gas. TMEDA is tetramethylethylenediamine.", "series": [{"series": "On fluorides and fluorinated surfaces, a metal atom takes 1 TMEDA", "what_changes": "the surface", "here": "β-ZrF₄(100) with one added ZrF₄ unit"}, {"series": "On surfaces of ZrF₄, a metal atom takes 1 TMEDA", "what_changes": "the face or the site", "here": "β-ZrF₄(100) with one added ZrF₄ unit"}, {"series": "On β-ZrF₄(100) with one added ZrF₄ unit, one Zr atom takes 1 of a neutral base", "what_changes": "the ligand", "here": "TMEDA"}], "method": {"slab": "The slab was cut from the crystal, at r²SCAN+rVV10's lattice, as a stoichiometric and nonpolar one whose ending the learned potential PET-MAD chose. Both its sides were relaxed in r²SCAN+rVV10 before its lowest atoms were held. One formula unit was then put on top, in the lowest place that the potential found, as a model of a rough surface. A search with that potential then led to a lower form of its top, which DFT confirmed and relaxed. For this record DFT relaxed all but the 54 held atoms of the slab's 165 (Zr₃₃F₁₃₂), in a periodic cell of 12.59 by 12.59 Å at 75° (1.54 nm²) that is 35 Å high.", "dft": "Plane-wave PAW DFT in our DFT code, with a cutoff of 570 eV (around which the plane waves fade out), the Γ point alone, Gaussian smearing of 0.02 eV and a dipole correction. Each gas is one molecule in a box, at the same cutoff. Structures were converged on r²SCAN+rVV10's own forces, to 0.03 eV/Å unless a doubt says otherwise, by our optimiser, in which a learned potential only chooses the next point. Each energy is then a single point with a search for lower electronic states, magnetic ones included. The values in HSE06-D3(BJ), rev-vdW-DF2, RPBE and ωB97M-V are such single points on r²SCAN+rVV10's structures, and not those methods' own minima or saddles. RPBE has no dispersion term, so can put a state that dispersion binds, as it does a large adsorbed molecule, far too high.", "search": "Each changed surface was searched with the potential PET-MAD-S 1.6, learned from r²SCAN without spin, with D3(BJ) added, in 192 to 480 relaxations from random starts, short hot dynamics, ligands placed anew and hops of anions. Only forms in which every ligand is whole and bonded to the reacting atom, and no other metal atom has moved by over 1.6 Å, were counted. Those counts include a deeper search, from new starts and with more moves of anions, for the surface without its Zr atom and 4 F. The vacancy was also searched without the limit on moves, which gained 0.1 eV at most. More starts were then made from these states' forms and their relatives' (with other ligands, or more or fewer, on this slab or a like one), and most were first relaxed and ranked with a second learned potential. Such a start led DFT to the given form of [the starting surface]. This record's counts and times leave out that ranking, and the starts that weren't kept. Molecules' shapes and spins were searched with the learned potential OrbMol-v2. DFT relaxed the lowest one or few of each, and its own lowest is given. A lower form may exist.", "crystal": "The bulk crystal is ZrF₄ in the space group C2/c, relaxed in r²SCAN+rVV10, with a 3×3×4 mesh of k-points."}, "known_errors": ["This sort of step hasn't been checked against measurements on surfaces.", "A search with twice the effort and another seed led DFT to a form of one of the changed surfaces over 0.1 eV lower in 11 of 46 repeated cases (by up to 1.33 eV). Those repeats were made without any deeper search. On halides, slabs with 1.5 to 2.1 times the atoms changed 12 cases' energies by 0.076 eV on average (2.1% of their mean size), and by at most 0.22. VASP, on the same structures and where it found the same total moments, changed 26 cases' energies by 0.035 eV on average (1.3% of their mean size), and by at most 0.18. A finer k-mesh changed 24 cases' energies by 0.007 eV on average (0.2% of their mean size), and by at most 0.08.", "With two or more ligands on the atom, one search alone can miss a far lower form. ", "Molecules and crystals passed our check of the changes between like cases, against measured or tabulated enthalpies, which include the vibrations that these energies lack. r²SCAN+rVV10's mean errors, with their shares of the enthalpies' mean size, were 0.17 eV (5%) for 19 sublimations of halides, 0.10 eV (9%) for 13 gaseous dimers and adducts, 0.31 eV (33%) for 9 gas reactions that each exchange two to four F for Cl (half of it from InF₃ alone) and 0.33 eV (35%) for 4 reactions that form gaseous acetylacetonates. In the first two groups its values mostly lie above the enthalpies. On r²SCAN+rVV10's structures the four shares were 4, 8, 50 and 52% in HSE06-D3(BJ); 11, 10, 39 and 46% in rev-vdW-DF2; 43, 42, 41 and 53% in RPBE; 4, 5, 35 and 24% in ωB97M-V.", "Energies are electronic ones, extrapolated to no smearing, with no zero-point, thermal or entropy terms and no spin–orbit coupling. They hold for this slab and coverage, and the slab's size wasn't varied for this case.", "These are differences between minima. No barrier was calculated, nor any decomposition of the ligands, and each gas is the one written molecule, though some would condense or form larger ones."], "values": [{"quantity": "energy to take up the last ligand", "definition": "[the starting surface] + TMEDA → [the surface with 1 TMEDA on its Zr atom]", "eV": {"r²SCAN+rVV10": -2.82, "HSE06-D3(BJ)": -2.73, "rev-vdW-DF2": -2.5, "RPBE": -1.13, "ωB97M-V": -2.83}, "agreement": "The 4 methods with dispersion agree on the sign, and span 0.33 eV, or 12% of r²SCAN+rVV10's value. RPBE, without dispersion, has the same sign as r²SCAN+rVV10."}, {"quantity": "energy for the atom to leave with its ligands", "definition": "[the surface with 1 TMEDA on its Zr atom] → [the surface without its Zr atom and 4 F] + ZrF₄(TMEDA)", "eV": {"r²SCAN+rVV10": 2.88, "HSE06-D3(BJ)": 2.44, "rev-vdW-DF2": 1.95, "RPBE": -0.64, "ωB97M-V": 2.87}, "agreement": "The 4 methods with dispersion agree on the sign, and span 0.93 eV, or 32% of r²SCAN+rVV10's value. RPBE, without dispersion, has the opposite sign to r²SCAN+rVV10."}, {"quantity": "energy for the atom to leave as its plain halide", "definition": "[the starting surface] → [the surface without its Zr atom and 4 F] + ZrF₄", "eV": {"r²SCAN+rVV10": 2.1, "HSE06-D3(BJ)": 1.54, "rev-vdW-DF2": 1.21, "RPBE": -0.87, "ωB97M-V": 2.12}, "agreement": "The 4 methods with dispersion agree on the sign, and span 0.91 eV, or 43% of r²SCAN+rVV10's value. RPBE, without dispersion, has the opposite sign to r²SCAN+rVV10."}, {"quantity": "energy of the whole removal from this site", "definition": "[the starting surface] + TMEDA → [the surface without its Zr atom and 4 F] + ZrF₄(TMEDA)", "eV": {"r²SCAN+rVV10": 0.06, "HSE06-D3(BJ)": -0.29, "rev-vdW-DF2": -0.55, "RPBE": -1.77, "ωB97M-V": 0.05}, "agreement": "The 4 methods with dispersion disagree on the sign, and span 0.61 eV. RPBE, without dispersion, has the opposite sign to r²SCAN+rVV10."}, {"quantity": "energy of the whole removal from the bulk crystal", "definition": "[one Zr atom's share of the bulk crystal] + TMEDA → ZrF₄(TMEDA)", "eV": {"r²SCAN+rVV10": 0.55, "HSE06-D3(BJ)": 0.46, "rev-vdW-DF2": 0.13, "RPBE": -0.52, "ωB97M-V": 0.55}, "agreement": "The 4 methods with dispersion agree on the sign, and span 0.42 eV, or 76% of r²SCAN+rVV10's value. RPBE, without dispersion, has the opposite sign to r²SCAN+rVV10."}], "notes": ["HSE06-D3(BJ), rev-vdW-DF2 and above all RPBE put the prepared surface below the rebuilt one, which shifts their values wherever only one side is rebuilt.", "With 1 TMEDA, 1 of the surface's own F has gone to a new site, and that state's energy includes this, on which the methods can differ much."], "states": {"about": "All of these are r²SCAN+rVV10's, unless a key names another method. An atom's number is its place in the cell, and a bonded neighbour is any atom within about 1.3 times the sum of the covalent radii. A slab's gap and edges are those of the whole thin slab at its k-points, surface states and underside included, so they aren't the material's own. Where a molecule has no bound empty level, its LUMO is a state of its box. The dipole is the whole cell's, and is positive where its positive end is on top. Numbers differ from state to state. Positions are those of the reacting atom, its ligands and their bonded neighbours, or of the atoms around a vacancy, with the vacuum along +z.", "each": [{"state": "the starting surface", "formula": "Zr₃₃F₁₃₂", "other_starts_relaxed_by_dft_lie_higher_by_eV": [0.06], "bonded_neighbours_Å": {"Zr161": "F164 1.88, F146 2.00, F165 2.04, F162 2.07, F141 2.07, F163 2.08"}, "bonds_that_tie_it_to_the_surface_Å": {"Zr161": [2.0, 2.04, 2.07, 2.07, 2.08]}, "bader_charges_e": {"Zr161": 2.88}, "gap_eV": {"r²SCAN+rVV10": 5.35, "HSE06-D3(BJ)": 6.89}, "band_edges_from_the_vacuum_eV": {"r²SCAN+rVV10": {"highest_filled": -10.2, "lowest_empty": -4.84}, "HSE06-D3(BJ)": {"highest_filled": -11.37, "lowest_empty": -4.48}}, "dipole_e_Å": 0.36, "positions_Å": "F141 9.02 8.54 17.37; F146 10.94 7.50 18.76; Zr161 9.47 8.69 19.39; F162 7.69 9.72 19.18; F163 10.50 10.39 18.79; F164 9.75 8.88 21.24; F165 8.31 7.00 19.41"}, {"state": "the surface with 1 TMEDA on its Zr atom", "formula": "Zr₃₃C₆H₁₆N₂F₁₃₂", "other_starts_relaxed_by_dft_lie_higher_by_eV": [0.09, 0.19, 0.4], "bonded_neighbours_Å": {"Zr161": "F162 1.92, F164 2.03, F146 2.07, F141 2.10, F165 2.10, N166 2.39, N171 2.45"}, "bonds_that_tie_it_to_the_surface_Å": {"Zr161": [2.03, 2.07, 2.1, 2.1]}, "ligands'_bonds_to_metal_atoms_Å": ["TMEDA: N166–Zr161 2.39, N171–Zr161 2.45"], "rise_from_its_starting_place_Å": 0.44, "bader_charges_e": {"Zr161": 2.79, "N166": -1.1, "N171": -1.09, "sum over the ligands": 0.3}, "gap_eV": {"r²SCAN+rVV10": 4.31, "HSE06-D3(BJ)": 5.4}, "band_edges_from_the_vacuum_eV": {"r²SCAN+rVV10": {"highest_filled": -7.42, "lowest_empty": -3.12}, "HSE06-D3(BJ)": {"highest_filled": -8.14, "lowest_empty": -2.74}}, "dipole_e_Å": 1.8, "positions_Å": "F141 7.92 9.54 18.65; F146 10.66 7.64 18.53; Zr161 9.44 8.69 19.83; F162 8.22 9.14 21.25; F164 10.29 10.23 18.83; F165 8.26 7.02 19.33; N166 10.87 9.78 21.40; C167 12.27 9.90 20.90; C168 10.36 11.15 21.65; C169 10.83 9.01 22.66; C170 11.14 7.57 22.38; N171 10.13 6.99 21.45; C172 8.94 6.56 22.22; C173 10.72 5.79 20.83; H174 12.30 10.65 20.13; H175 12.92 10.22 21.72; H176 12.63 8.96 20.49; H177 10.39 11.73 20.73; H178 10.99 11.64 22.40; H179 9.33 11.09 22.01; H180 9.84 9.13 23.09; H181 11.56 9.43 23.37; H182 11.16 6.98 23.31; H183 12.12 7.47 21.91; H184 8.19 6.16 21.53; H185 9.24 5.76 22.92; H186 8.51 7.39 22.76; H187 11.04 5.08 21.60; H188 9.97 5.31 20.21; H189 11.59 6.06 20.23"}, {"state": "TMEDA", "formula": "C₆H₁₆N₂", "bader_charges_e": {"N6": -1.03}}, {"state": "the surface without its Zr atom and 4 F", "formula": "Zr₃₂F₁₂₈", "other_starts_relaxed_by_dft_lie_higher_by_eV": [0.28], "bonded_neighbours_Å": {"F141": "Zr21 1.88", "F160": "Zr23 1.87", "Zr21": "F141 1.88, F142 1.91, F114 2.12, F111 2.14, F127 2.17, F110 2.21, F128 2.25", "Zr30": "F147 1.87, F128 2.02, F117 2.04, F134 2.04, F139 2.05, F109 2.12", "Zr26": "F148 1.87, F118 2.07, F122 2.08, F120 2.08, F125 2.10, F126 2.15, F121 2.20", "Zr22": "8 F at 2.07 to 2.14"}, "gap_eV": {"r²SCAN+rVV10": 5.56, "HSE06-D3(BJ)": 7.06}, "dipole_e_Å": 0.02, "positions_Å": "Zr21 5.99 9.62 17.95; Zr22 8.85 8.41 15.14; Zr26 12.36 7.21 17.04; Zr30 7.30 5.73 17.91; F141 6.92 10.15 19.50; F160 11.33 11.30 18.92"}, {"state": "ZrF₄(TMEDA)", "formula": "ZrC₆H₁₆N₂F₄", "bonded_neighbours_Å": {"Zr1": "F2 1.93, F3 1.93, F4 1.96, F5 1.96, N11 2.47, N6 2.47"}, "bader_charges_e": {"Zr1": 2.75, "F2": -0.72, "F3": -0.72, "F4": -0.74, "F5": -0.74, "N6": -1.08, "N11": -1.08}, "homo_lumo_gap_eV": {"r²SCAN+rVV10": 6.24, "HSE06-D3(BJ)": 7.18}, "positions_Å": "Zr1 10.03 7.65 8.73; F2 11.87 7.08 8.95; F3 8.81 6.16 8.72; F4 9.73 8.26 10.57; F5 10.07 7.97 6.79; N6 8.05 9.10 8.50; C7 7.04 8.71 9.50; C8 7.45 8.99 7.16; C9 8.50 10.48 8.77; C10 9.81 10.79 8.07; N11 10.92 9.95 8.57; C12 12.04 9.98 7.62; C13 11.41 10.44 9.88; H14 6.72 7.68 9.30; H15 7.47 8.75 10.49; H16 6.16 9.37 9.44; H17 6.55 9.62 7.10; H18 8.16 9.29 6.40; H19 7.18 7.96 6.98; H20 7.73 11.20 8.46; H21 8.62 10.58 9.85; H22 9.72 10.61 7.00; H23 10.06 11.86 8.21; H24 12.84 9.34 7.99; H25 12.41 11.00 7.50; H26 11.70 9.60 6.66; H27 10.60 10.45 10.61; H28 11.84 11.44 9.77; H29 12.17 9.75 10.24"}, {"state": "ZrF₄", "formula": "ZrF₄", "bonded_neighbours_Å": {"Zr1": "F5 1.90, F3 1.90, F2 1.90, F4 1.90"}, "bader_charges_e": {"Zr1": 2.75, "F5": -0.69}}]}, "run_times": ["r²SCAN+rVV10 relaxation in our DFT code, with the learned potential PET-MAD choosing the steps, 10 runs (160 to 189 atoms): 61 to 593 s each on 16 vCPUs (AMD EPYC, AMD EPYC 9755, Intel Xeon).", "r²SCAN+rVV10 single point in our DFT code, with a search for lower electronic states, 10 runs (160 to 189 atoms): 142 to 994 s each on 16 vCPUs (AMD EPYC, AMD EPYC 9755, Intel Xeon).", "search for low forms with the learned potential PET-MAD and D3(BJ), 5 runs (160 to 189 atoms): 2,609 to 4,687 s each on 16 vCPUs (AMD EPYC, Intel Xeon).", "search for low forms with the learned potential PET-MAD and D3(BJ) (165 atoms): 3,458 s on 32 vCPUs (AMD EPYC).", "rev-vdW-DF2 single point in our DFT code, with a search for lower electronic states, 4 runs (160 to 189 atoms): 96 to 187 s each on 16 vCPUs (AMD EPYC, AMD EPYC 9755).", "RPBE single point in our DFT code, with a search for lower electronic states, 4 runs (160 to 189 atoms): 77 to 146 s each on 16 vCPUs (AMD EPYC, AMD EPYC 9755, Intel Xeon 6975P-C).", "HSE06-D3(BJ) single point in our DFT code, with a search for lower electronic states (165 atoms): 23 s on one H100.", "ωB97M-V single point in our DFT code, with a search for lower electronic states, 2 runs (165 to 189 atoms): 79 to 86 s each on one H100.", "HSE06-D3(BJ) single point in our DFT code, with a search for lower electronic states (189 atoms): 1,562 s on 16 vCPUs (Intel Xeon).", "a run of our DFT code that needed more memory (189 atoms): 1,067 s on 16 vCPUs (AMD EPYC).", "search for a molecule's low forms with the learned potential OrbMol-v2, 3 runs (5 to 29 atoms): 13 to 72 s each on 8 vCPUs (AMD EPYC, Intel Xeon).", "r²SCAN+rVV10 relaxation of a molecule in our DFT code, with the learned potential OrbMol-v2 choosing the steps, 3 runs (5 to 29 atoms): 17 to 54 s each on 16 vCPUs (AMD EPYC).", "r²SCAN+rVV10 single point of a molecule in our DFT code, with a search for lower electronic states, 2 runs (5 to 24 atoms): 44 to 62 s each on 8 vCPUs (AMD EPYC).", "rev-vdW-DF2 single point of a molecule in our DFT code, with a search for lower electronic states, 2 runs (5 to 24 atoms): 20 to 32 s each on 8 vCPUs (AMD EPYC).", "RPBE single point of a molecule in our DFT code, with a search for lower electronic states, 2 runs (5 to 24 atoms): 12 to 18 s each on 8 vCPUs (AMD EPYC).", "HSE06-D3(BJ) single point of a molecule in our DFT code, with a search for lower electronic states, 2 runs (5 to 24 atoms): 12 to 14 s each on one H200.", "ωB97M-V single point of a molecule in our DFT code, with a search for lower electronic states, 2 runs (5 to 24 atoms): 14 to 26 s each on one H200.", "HSE06-D3(BJ) single point in our DFT code, with a search for lower electronic states, 2 runs (160 atoms): 21 to 22 s each on one H200.", "ωB97M-V single point in our DFT code, with a search for lower electronic states, 2 runs (160 atoms): 59 to 61 s each on one H200.", "r²SCAN+rVV10 single point of a molecule in our DFT code, with a search for lower electronic states (29 atoms): 108 s on 16 vCPUs (Intel Xeon).", "rev-vdW-DF2 single point of a molecule in our DFT code, with a search for lower electronic states (29 atoms): 64 s on 16 vCPUs (Intel Xeon).", "RPBE single point of a molecule in our DFT code, with a search for lower electronic states (29 atoms): 35 s on 16 vCPUs (AMD EPYC 9755).", "HSE06-D3(BJ) single point of a molecule in our DFT code, with a search for lower electronic states (29 atoms): 110 s on 16 vCPUs (Intel Xeon).", "ωB97M-V single point of a molecule in our DFT code, with a search for lower electronic states (29 atoms): 408 s on 16 vCPUs (Intel Xeon).", "r²SCAN+rVV10 single point of the bulk crystal in our DFT code, with a search for lower electronic states (30 atoms): 18 s on 16 vCPUs (AMD EPYC).", "rev-vdW-DF2 single point of the bulk crystal in our DFT code, with a search for lower electronic states (30 atoms): 11 s on 16 vCPUs (AMD EPYC).", "RPBE single point of the bulk crystal in our DFT code, with a search for lower electronic states (30 atoms): 10 s on 16 vCPUs (AMD EPYC).", "HSE06-D3(BJ) single point of the bulk crystal in our DFT code, with a search for lower electronic states (30 atoms): 23 s on one H200.", "ωB97M-V single point of the bulk crystal in our DFT code, with a search for lower electronic states (30 atoms): 36 s on one H200."]}